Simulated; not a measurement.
{"material": "YGa₂ on AlGaAs₂(001)", "family": "metallic compounds on III–V and II–VI semiconductors", "design": {"semiconductor": "AlGaAs2", "face": "(001)", "contact": "YGa2"}, "name": "YGa₂ on AlGaAs₂(001)", "semiconductor": "AlGaAs2", "semiconductor_face": "(001)", "contact": "YGa2", "contact_structure": "relaxed from COD 1523117", "contact_space_group": "P6/mmm", "spin": "none, so any magnetic order is left out", "terminating_element": null, "segregated_element": null, "method": "Periodic cells of alternating semiconductor and contact, each with two interfaces and its own orientation of the contact, which takes the strain. The learned potential PET-MAD chose each cell's endings and arrangement. Our DFT code then relaxed all but the semiconductor's middle in r²SCAN (with that build's own PAW datasets, at 480 eV). That build's own runs of the bulk crystals set its energies and levels against tables of the crystals' lattices, energies of formation and HSE06 band edges. Those tables and the comparison with measurements were made beforehand, with older builds of our DFT code. A barrier joins r²SCAN's Fermi level to the bulk's HSE06 band edges through the electrostatic potential in that middle, with spin–orbit coupling in the valence edge. It and the interface energy are means of the cell's two interfaces. The interface energy is against the bulk semiconductor and the strained contact, whose strain energy is the learned potential's, at the chemical potentials given, which are in the middle of any range that is left free, and against the pure element for any added atoms. That with no reservoir has each cell at the potentials that favour it least, of those that the two crystals allow with the difference between the two mixed elements held as given. A relaxation has settled once its forces are under 0.12 eV/Å and the next step promises under 0.03 eV, or once they are under 0.35 eV/Å and two steps have gained under 0.03 eV.", "check_against_measurements": {"summary": "This method failed its comparison with measurements on such contacts. Against 47 published barriers of cleanly laid contacts on III–V crystals, nearly all pure metals and two on an antimony-covered face, it was 0.30 eV off (root mean square), and 0.19 eV too low on average. The difference between two contacts on one crystal was 0.22 eV off, which is worse than the 0.17 eV of predicting none, though the difference between two semiconductors under one metal did beat that. These compounds, the ordered alloys and interface energies are unchecked. So these values are this method's, and aren't known to be a real contact's.", "properties": {}}, "notes": ["arsenic's chemical potential is against its layers as r²SCAN relaxed them, which lie much further apart than in grey arsenic", "every interface is clean and at 0 K; the search lets the outer 3 to 4 Å of each crystal mix, which for a reactive metal can take up most or all of the contact, as that may be only 11 Å thick", "the search is short and can miss the lowest arrangement, and the barriers have no image lowering or band bending", "the k-mesh is shifted to leave out the zone's centre, so states at a band's very edge aren't sampled; a negative barrier means that the Fermi level lies in the band, and its size is rough", "VASP supplied the band edges' small steps from the k-mesh to the true extrema, and the spin–orbit shift", "the two mixed elements' chemical potentials differ as the energies of formation of AlAs and GaAs do, or as nearly as the contact allows", "AlGaAs₂ is an ordered crystal, which stands for the alloy with equal parts", "a parent compound's calculated gap is 0.2 to 0.4 eV too narrow, so this crystal's is probably narrower than the real alloy's"], "caution": "Some of these results are doubtful; see the notes after them.", "electron_barrier_eV": 0.9, "hole_barrier_eV": 0.84, "hse06_band_gap_eV": 1.74, "interface_energy_J_per_m2": 0.29, "interface_energy_with_no_reservoir_J_per_m2": 1.03, "values_are": "means over the cells", "cells_without_a_result": 0, "barrier_standard_error_eV": 0.35, "barrier_standard_error_is": "from the difference between a cell's two interfaces", "chemical_potentials_against_the_elements_eV": {"Al": -0.79, "Ga": -0.45, "As": -0.45, "Y": -1.46}, "cells": [{"contact_face": "(10-10)", "contact_strains_percent": [-3.0, -3.8], "area_angstrom2": 64.5, "formula": "Al16As36Ga40Y17", "electron_barrier_eV": 0.69, "hole_barrier_eV": 1.05, "interface_energy_J_per_m2": 0.22, "rough_electron_barriers_at_the_semiconductors_upper_and_lower_faces_from_the_field_in_its_middle_eV": [1.39, -0.02], "k_mesh": [4, 4, 1], "largest_force_eV_per_angstrom": 0.098, "relaxation_settled": true, "thickest_mixed_layer_angstrom": 2.2, "contact_atoms": 41, "contact_atoms_over_3.6_angstrom_from_the_semiconductors": 24, "structure_from_the_learned_potential": {"lattice_angstrom": [[8.029, 0.0, 0.0], [0.0, 8.029, 0.0], [0.047, -0.019, 36.978]], "species": ["Ga", "Ga", "Ga", "Ga", "Ga", "Ga", "Ga", "Ga", "Y", "Y", "Y", "Y", "As", "As", "As", "As", "Al", "Al", "Al", "Al", "As", "As", "As", "As", "Ga", "Ga", "Ga", "Ga", "As", "As", "As", "As", "Al", "Al", "Al", "Al", "As", "As", "As", "As", "Ga", "Ga", "Ga", "Ga", "As", "As", "As", "As", "Al", "Al", "Al", "Al", "As", "As", "As", "As", "Ga", "Ga", "Ga", "Ga", "As", "As", "As", "As", "Al", "Al", "Al", "Al", "As", "As", "As", "As", "Y", "Ga", "Ga", "Ga", "Ga", "As", "As", "As", "As", "Y", "Y", "Y", "Y", "Ga", "Ga", "Ga", "Ga", "Ga", "Ga", "Ga", "Ga", "Y", "Y", "Y", "Y", "Ga", "Ga", "Ga", "Ga", "Ga", "Ga", "Ga", "Ga", "Y", "Y", "Y", "Y"], "cartesian_positions_angstrom": [[5.816, 2.005, -15.162], [5.816, 6.02, -15.162], [1.805, 2.009, -15.17], [1.805, 6.017, -15.17], [6.313, 8.028, -13.973], [2.3, 4.013, -13.972], [2.294, 8.028, -13.979], [6.318, 4.013, -13.975], [4.059, 2.007, -12.779], [0.047, 2.008, -12.781], [4.059, 6.024, -12.78], [0.047, 6.023, -12.782], [1.956, 4.02, -11.454], [5.971, 4.02, -11.457], [5.975, 8.035, -11.456], [1.96, 8.035, -11.456], [6.041, 2.014, -9.936], [6.04, 6.028, -9.936], [2.025, 2.013, -9.936], [2.025, 6.029, -9.936], [0.016, 2.012, -8.548], [4.031, 2.012, -8.548], [4.031, 6.026, -8.548], [0.016, 6.026, -8.548], [8.031, 4.019, -7.084], [4.017, 4.019, -7.085], [0.001, 8.034, -7.085], [4.017, 8.034, -7.085], [6.024, 0.0, -5.69], [6.024, 4.015, -5.69], [2.01, 0.0, -5.691], [2.01, 4.015, -5.691], [6.022, 6.022, -4.256], [6.022, 2.007, -4.256], [2.007, 6.022, -4.256], [2.007, 2.007, -4.256], [0.0, 6.022, -2.844], [0.0, 2.007, -2.844], [4.015, 6.022, -2.844], [4.015, 2.007, -2.844], [0.0, 0.0, -1.422], [0.0, 4.015, -1.422], [4.015, 0.0, -1.422], [4.015, 4.015, -1.422], [6.022, 0.0, -0.0], [6.022, 4.015, -0.0], [2.007, 0.0, -0.0], [2.007, 4.015, -0.0], [6.022, 6.022, 1.411], [6.022, 2.007, 1.411], [2.007, 6.022, 1.411], [2.007, 2.007, 1.411], [0.0, 6.022, 2.822], [0.0, 2.007, 2.822], [4.015, 6.022, 2.822], [4.015, 2.007, 2.822], [0.0, 0.0, 4.245], [0.0, 4.015, 4.245], [4.015, 0.0, 4.245], [4.015, 4.015, 4.245], [6.022, -0.004, 5.684], [6.022, 4.01, 5.696], [2.007, -0.005, 5.669], [2.007, 4.008, 5.635], [2.011, 5.984, 7.046], [2.012, 2.034, 7.049], [6.017, 6.033, 7.121], [6.019, 1.987, 7.122], [0.035, 5.994, 8.53], [0.036, 2.019, 8.533], [3.98, 2.005, 8.538], [3.978, 5.996, 8.537], [2.003, 8.016, 9.799], [7.224, 8.02, 9.971], [4.806, 8.011, 10.042], [8.029, 4.012, 10.145], [3.983, 4.002, 10.135], [2.003, 5.978, 12.009], [2.002, 2.013, 12.011], [6.009, 5.971, 12.093], [6.009, 2.014, 12.097], [7.97, 8.009, 13.007], [4.014, 8.011, 13.03], [7.993, 3.995, 13.056], [4.003, 3.994, 13.048], [1.88, 6.036, 14.427], [1.883, 1.954, 14.428], [5.903, 6.004, 14.487], [5.905, 1.99, 14.49], [2.141, 3.996, 15.652], [2.16, 8.009, 15.718], [6.17, 3.998, 15.736], [6.165, 8.01, 15.732], [8.057, 1.985, 16.924], [8.057, 6.004, 16.924], [4.042, 1.992, 16.924], [4.042, 5.996, 16.925], [1.9, 8.01, 18.137], [1.906, 3.996, 18.096], [5.906, 8.009, 18.144], [5.913, 3.995, 18.149], [2.22, 1.997, 19.381], [2.222, 5.994, 19.381], [6.239, 1.986, 19.396], [6.24, 6.004, 19.396], [8.09, 3.994, 20.586], [8.09, 8.008, 20.596], [4.072, 3.993, 20.594], [4.07, 8.008, 20.591]]}, "structure_relaxed_in_r2scan": {"lattice_angstrom": [[8.029, 0.0, 0.0], [0.0, 8.029, 0.0], [0.029, -0.003, 36.937]], "species": ["Ga", "Ga", "Ga", "Ga", "Ga", "Ga", "Ga", "Ga", "Y", "Y", "Y", "Y", "As", "As", "As", "As", "Al", "Al", "Al", "Al", "As", "As", "As", "As", "Ga", "Ga", "Ga", "Ga", "As", "As", "As", "As", "Al", "Al", "Al", "Al", "As", "As", "As", "As", "Ga", "Ga", "Ga", "Ga", "As", "As", "As", "As", "Al", "Al", "Al", "Al", "As", "As", "As", "As", "Ga", "Ga", "Ga", "Ga", "As", "As", "As", "As", "Al", "Al", "Al", "Al", "As", "As", "As", "As", "Y", "Ga", "Ga", "Ga", "Ga", "As", "As", "As", "As", "Y", "Y", "Y", "Y", "Ga", "Ga", "Ga", "Ga", "Ga", "Ga", "Ga", "Ga", "Y", "Y", "Y", "Y", "Ga", "Ga", "Ga", "Ga", "Ga", "Ga", "Ga", "Ga", "Y", "Y", "Y", "Y"], "cartesian_positions_angstrom": [[5.923, 2.004, -15.15], [5.923, 6.019, -15.15], [1.91, 2.006, -15.161], [1.91, 6.017, -15.161], [6.226, 8.026, -13.951], [2.211, 4.011, -13.955], [2.208, 8.026, -13.958], [6.225, 4.011, -13.951], [4.055, 2.002, -12.78], [0.041, 2.003, -12.783], [4.055, 6.02, -12.78], [0.041, 6.019, -12.783], [1.988, 4.013, -11.456], [6.002, 4.013, -11.456], [6.003, 8.027, -11.451], [1.99, 8.027, -11.45], [6.029, 2.006, -9.969], [6.029, 6.02, -9.969], [2.013, 2.004, -9.968], [2.013, 6.022, -9.968], [0.006, 2.007, -8.548], [4.02, 2.007, -8.549], [4.02, 6.019, -8.549], [0.006, 6.02, -8.548], [8.028, 4.013, -7.102], [4.014, 4.013, -7.103], [-0.002, 8.028, -7.104], [4.014, 8.028, -7.105], [6.021, -0.0, -5.69], [6.021, 4.014, -5.689], [2.007, -0.0, -5.691], [2.007, 4.014, -5.69], [6.022, 6.022, -4.256], [6.022, 2.007, -4.256], [2.007, 6.022, -4.256], [2.007, 2.007, -4.256], [0.0, 6.022, -2.844], [0.0, 2.007, -2.844], [4.015, 6.022, -2.844], [4.015, 2.007, -2.844], [0.0, 0.0, -1.422], [0.0, 4.015, -1.422], [4.015, 0.0, -1.422], [4.015, 4.015, -1.422], [6.022, 0.0, 0.0], [6.022, 4.015, 0.0], [2.007, 0.0, 0.0], [2.007, 4.015, 0.0], [6.022, 6.022, 1.411], [6.022, 2.007, 1.411], [2.007, 6.022, 1.411], [2.007, 2.007, 1.411], [0.0, 6.022, 2.822], [0.0, 2.007, 2.822], [4.015, 6.022, 2.822], [4.015, 2.007, 2.822], [0.0, 0.0, 4.245], [0.0, 4.015, 4.245], [4.015, 0.0, 4.245], [4.015, 4.015, 4.245], [6.022, 0.0, 5.674], [6.022, 4.014, 5.695], [2.007, -0.0, 5.649], [2.007, 4.014, 5.622], [2.009, 5.991, 7.046], [2.008, 2.038, 7.047], [6.021, 6.039, 7.137], [6.02, 1.99, 7.138], [0.046, 6.021, 8.531], [0.045, 2.011, 8.532], [3.967, 2.009, 8.533], [3.968, 6.022, 8.532], [2.013, 8.028, 9.888], [7.22, 8.031, 10.016], [4.832, 8.03, 10.033], [8.042, 4.016, 10.132], [3.988, 4.015, 10.128], [2.016, 6.001, 12.035], [2.016, 2.022, 12.037], [6.03, 6.005, 12.12], [6.029, 2.017, 12.122], [7.996, 8.026, 13.056], [4.045, 8.025, 13.058], [8.013, 4.01, 13.077], [4.033, 4.011, 13.073], [1.968, 6.038, 14.441], [1.968, 1.982, 14.443], [5.993, 6.014, 14.509], [5.994, 2.005, 14.511], [2.074, 4.01, 15.65], [2.091, 8.024, 15.694], [6.095, 4.01, 15.719], [6.091, 8.024, 15.712], [8.063, 2.004, 16.934], [8.063, 6.014, 16.934], [4.05, 2.006, 16.936], [4.05, 6.012, 16.936], [2.0, 8.024, 18.108], [2.009, 4.009, 18.079], [6.017, 8.024, 18.122], [6.02, 4.009, 18.126], [2.103, 2.01, 19.36], [2.103, 6.008, 19.36], [6.118, 2.0, 19.377], [6.118, 6.017, 19.377], [8.079, 4.009, 20.58], [8.082, 8.024, 20.584], [4.065, 4.009, 20.58], [4.062, 8.024, 20.58]]}}, {"contact_face": "(10-10)", "contact_strains_percent": [-3.0, -3.8], "area_angstrom2": 80.6, "formula": "Al20As46Ga50Y20", "electron_barrier_eV": 1.11, "hole_barrier_eV": 0.63, "interface_energy_J_per_m2": 0.35, "rough_electron_barriers_at_the_semiconductors_upper_and_lower_faces_from_the_field_in_its_middle_eV": [1.05, 1.17], "k_mesh": [4, 4, 1], "largest_force_eV_per_angstrom": 0.059, "relaxation_settled": true, "thickest_mixed_layer_angstrom": 0.0, "contact_atoms": 50, "contact_atoms_over_3.6_angstrom_from_the_semiconductors": 33, "structure_from_the_learned_potential": {"lattice_angstrom": [[4.015, 8.029, 0.0], [-8.029, 4.015, 0.0], [0.932, 1.771, 37.651]], "species": ["Ga", "Ga", "Ga", "Ga", "Ga", "Ga", "Ga", "Ga", "Ga", "Ga", "Y", "Y", "Y", "Y", "Y", "As", "As", "As", "As", "As", "As", "Al", "Al", "Al", "Al", "Al", "As", "As", "As", "As", "As", "Ga", "Ga", "Ga", "Ga", "Ga", "As", "As", "As", "As", "As", "Al", "Al", "Al", "Al", "Al", "As", "As", "As", "As", "As", "Ga", "Ga", "Ga", "Ga", "Ga", "As", "As", "As", "As", "As", "Al", "Al", "Al", "Al", "Al", "As", "As", "As", "As", "As", "Ga", "Ga", "Ga", "Ga", "Ga", "As", "As", "As", "As", "As", "Al", "Al", "Al", "Al", "Al", "As", "As", "As", "As", "As", "Ga", "Ga", "Ga", "Ga", "Ga", "As", "As", "As", "As", "As", "Y", "Y", "Y", "Y", "Y", "Ga", "Ga", "Ga", "Ga", "Ga", "Ga", "Ga", "Ga", "Ga", "Ga", "Y", "Y", "Y", "Y", "Y", "Ga", "Ga", "Ga", "Ga", "Ga", "Ga", "Ga", "Ga", "Ga", "Ga", "Y", "Y", "Y", "Y", "Y"], "cartesian_positions_angstrom": [[-3.756, 10.621, -16.172], [-2.15, 1.942, -16.131], [-4.518, 5.058, -16.13], [-1.405, 7.437, -16.063], [1.056, 4.261, -16.032], [2.948, 8.224, -14.953], [-5.719, 6.657, -14.721], [-2.655, 9.017, -14.717], [-3.348, 3.427, -14.708], [-0.183, 5.866, -14.653], [-6.15, 3.809, -13.924], [0.142, 8.636, -13.622], [2.674, 5.527, -13.589], [-0.508, 3.15, -13.48], [-2.997, 6.183, -13.438], [-0.468, 0.352, -12.545], [-1.904, 7.992, -11.479], [1.618, 3.964, -11.472], [-5.03, 4.046, -11.33], [-2.469, 4.062, -11.232], [1.534, 7.981, -11.236], [-1.861, 9.995, -10.047], [-5.877, 6.06, -10.036], [1.897, 5.87, -9.939], [-2.016, 6.114, -9.869], [-2.092, 2.011, -9.826], [-3.984, 10.062, -8.681], [0.06, 1.964, -8.631], [-0.024, 6.001, -8.453], [-4.011, 6.121, -8.456], [-0.036, 10.003, -8.397], [-4.014, 12.027, -7.172], [0.008, 3.951, -7.117], [-4.002, 8.125, -7.106], [-4.033, 4.06, -7.077], [0.005, 7.996, -7.012], [-6.051, 4.017, -5.677], [2.013, 4.024, -5.677], [2.048, 8.02, -5.667], [-2.002, 4.004, -5.677], [-2.022, 8.038, -5.642], [-2.007, 10.037, -4.256], [-6.022, 6.022, -4.256], [2.007, 6.022, -4.256], [-2.007, 2.007, -4.256], [-2.007, 6.022, -4.256], [0.0, 10.037, -2.844], [-4.015, 6.022, -2.844], [-4.015, 10.037, -2.844], [0.0, 2.007, -2.844], [0.0, 6.022, -2.844], [-4.015, 4.015, -1.422], [-4.015, 8.029, -1.422], [0.0, 0.0, -1.422], [-0.0, 4.015, -1.422], [-0.0, 8.029, -1.422], [-6.022, 4.015, -0.0], [2.007, 4.015, -0.0], [2.007, 8.029, -0.0], [-2.007, 4.015, -0.0], [-2.007, 8.029, -0.0], [-2.007, 10.037, 1.411], [-6.022, 6.022, 1.411], [2.007, 6.022, 1.411], [-2.007, 2.007, 1.411], [-2.007, 6.022, 1.411], [0.0, 10.037, 2.822], [-4.015, 6.022, 2.822], [-4.015, 10.037, 2.822], [0.0, 2.007, 2.822], [0.0, 6.022, 2.822], [-4.015, 4.015, 4.245], [-4.015, 8.029, 4.245], [0.0, 0.0, 4.245], [-0.0, 4.015, 4.245], [-0.0, 8.029, 4.245], [-6.036, 3.927, 5.661], [2.004, 4.024, 5.678], [2.012, 8.011, 5.677], [-1.994, 4.096, 5.662], [-2.007, 8.026, 5.696], [-2.012, 2.067, 6.971], [-6.016, 5.953, 6.974], [-2.052, 9.984, 7.162], [-1.965, 6.069, 7.162], [2.007, 6.018, 7.144], [-0.001, 1.996, 8.356], [-3.968, 2.045, 8.414], [-4.061, 5.964, 8.42], [0.039, 6.071, 8.689], [-4.055, 9.968, 8.696], [3.438, 8.119, 9.803], [0.554, 3.904, 9.805], [-4.872, 7.825, 9.814], [0.836, 8.206, 9.813], [-4.021, 4.002, 9.97], [-1.266, 3.553, 11.669], [-6.836, 4.477, 11.699], [-0.488, 9.255, 11.774], [-3.577, 6.773, 11.791], [1.965, 6.005, 11.941], [-3.247, 9.651, 12.664], [-0.808, 6.385, 12.74], [2.323, 8.851, 12.751], [-6.394, 7.228, 12.785], [-4.049, 4.007, 12.819], [-1.092, 3.686, 14.117], [-7.034, 4.296, 14.137], [-0.518, 9.099, 14.187], [-3.487, 7.006, 14.197], [2.167, 6.149, 14.281], [-2.502, 5.164, 15.344], [-5.592, 2.846, 15.358], [-0.021, 2.011, 15.401], [-4.946, 8.348, 15.472], [0.748, 7.596, 15.482], [0.372, 4.813, 16.641], [-2.037, 8.019, 16.658], [3.58, 7.227, 16.678], [-2.842, 2.403, 16.605], [-5.247, 5.604, 16.619], [-2.416, 5.21, 17.788], [-4.823, 8.442, 17.875], [0.776, 7.638, 17.884], [-1.648, 10.822, 17.804], [-0.032, 2.015, 17.821], [-1.24, 3.605, 19.096], [-3.62, 6.794, 19.088], [1.967, 6.014, 19.152], [-0.449, 9.246, 19.13], [-6.867, 4.413, 19.068], [1.609, 3.204, 20.334], [-0.814, 6.427, 20.343], [-3.254, 9.623, 20.323], [2.341, 8.833, 20.357], [-4.048, 4.007, 20.325]]}, "structure_relaxed_in_r2scan": {"lattice_angstrom": [[4.015, 8.029, 0.0], [-8.029, 4.015, 0.0], [0.927, 1.769, 37.611]], "species": ["Ga", "Ga", "Ga", "Ga", "Ga", "Ga", "Ga", "Ga", "Ga", "Ga", "Y", "Y", "Y", "Y", "Y", "As", "As", "As", "As", "As", "As", "Al", "Al", "Al", "Al", "Al", "As", "As", "As", "As", "As", "Ga", "Ga", "Ga", "Ga", "Ga", "As", "As", "As", "As", "As", "Al", "Al", "Al", "Al", "Al", "As", "As", "As", "As", "As", "Ga", "Ga", "Ga", "Ga", "Ga", "As", "As", "As", "As", "As", "Al", "Al", "Al", "Al", "Al", "As", "As", "As", "As", "As", "Ga", "Ga", "Ga", "Ga", "Ga", "As", "As", "As", "As", "As", "Al", "Al", "Al", "Al", "Al", "As", "As", "As", "As", "As", "Ga", "Ga", "Ga", "Ga", "Ga", "As", "As", "As", "As", "As", "Y", "Y", "Y", "Y", "Y", "Ga", "Ga", "Ga", "Ga", "Ga", "Ga", "Ga", "Ga", "Ga", "Ga", "Y", "Y", "Y", "Y", "Y", "Ga", "Ga", "Ga", "Ga", "Ga", "Ga", "Ga", "Ga", "Ga", "Ga", "Y", "Y", "Y", "Y", "Y"], "cartesian_positions_angstrom": [[-3.778, 10.628, -16.157], [-2.164, 1.911, -16.133], [-4.507, 5.059, -16.113], [-1.411, 7.435, -16.059], [1.065, 4.263, -16.038], [2.916, 8.205, -14.93], [-5.722, 6.655, -14.734], [-2.632, 9.051, -14.732], [-3.327, 3.421, -14.722], [-0.149, 5.879, -14.68], [-6.135, 3.834, -13.905], [0.128, 8.644, -13.591], [2.683, 5.503, -13.552], [-0.495, 3.148, -13.479], [-2.973, 6.19, -13.468], [-0.485, 0.317, -12.541], [-2.023, 8.005, -11.492], [1.574, 3.95, -11.447], [-5.009, 4.042, -11.307], [-2.461, 4.058, -11.217], [1.539, 7.989, -11.196], [-1.861, 9.981, -10.042], [-5.877, 6.056, -10.026], [1.911, 5.858, -9.936], [-2.021, 6.126, -9.879], [-2.079, 2.01, -9.812], [-3.978, 10.055, -8.668], [0.067, 1.962, -8.615], [-0.021, 6.006, -8.456], [-4.006, 6.116, -8.449], [-0.034, 9.999, -8.397], [-4.017, 12.023, -7.166], [0.007, 3.958, -7.116], [-4.0, 8.118, -7.099], [-4.037, 4.054, -7.078], [0.005, 7.992, -7.013], [-6.053, 4.016, -5.677], [2.011, 4.025, -5.677], [2.045, 8.021, -5.667], [-2.005, 4.004, -5.68], [-2.02, 8.037, -5.643], [-2.007, 10.037, -4.256], [-6.022, 6.022, -4.256], [2.007, 6.022, -4.256], [-2.007, 2.007, -4.256], [-2.007, 6.022, -4.256], [0.0, 10.037, -2.844], [-4.015, 6.022, -2.844], [-4.015, 10.037, -2.844], [0.0, 2.007, -2.844], [0.0, 6.022, -2.844], [-4.015, 4.015, -1.422], [-4.015, 8.029, -1.422], [0.0, 0.0, -1.422], [0.0, 4.015, -1.422], [0.0, 8.029, -1.422], [-6.022, 4.015, 0.0], [2.007, 4.015, 0.0], [2.007, 8.029, 0.0], [-2.007, 4.015, 0.0], [-2.007, 8.029, 0.0], [-2.007, 10.037, 1.411], [-6.022, 6.022, 1.411], [2.007, 6.022, 1.411], [-2.007, 2.007, 1.411], [-2.007, 6.022, 1.411], [0.0, 10.037, 2.822], [-4.015, 6.022, 2.822], [-4.015, 10.037, 2.822], [0.0, 2.007, 2.822], [0.0, 6.022, 2.822], [-4.015, 4.015, 4.245], [-4.015, 8.029, 4.245], [0.0, 0.0, 4.245], [0.0, 4.015, 4.245], [0.0, 8.029, 4.245], [-6.037, 3.923, 5.653], [2.002, 4.022, 5.672], [2.013, 8.013, 5.67], [-1.993, 4.099, 5.653], [-2.009, 8.028, 5.686], [-2.006, 2.07, 6.97], [-6.024, 5.95, 6.973], [-2.054, 9.983, 7.162], [-1.968, 6.071, 7.157], [2.007, 6.018, 7.14], [-0.002, 1.998, 8.364], [-3.965, 2.054, 8.407], [-4.067, 5.965, 8.412], [0.038, 6.086, 8.678], [-4.061, 9.964, 8.692], [3.44, 8.121, 9.824], [0.556, 3.915, 9.812], [-4.872, 7.825, 9.826], [0.832, 8.219, 9.826], [-4.026, 4.005, 9.956], [-1.238, 3.579, 11.667], [-6.826, 4.46, 11.696], [-0.488, 9.25, 11.782], [-3.586, 6.784, 11.796], [1.974, 6.016, 11.915], [-3.258, 9.655, 12.739], [-0.812, 6.376, 12.781], [2.314, 8.836, 12.767], [-6.4, 7.219, 12.794], [-4.047, 4.01, 12.811], [-1.209, 3.594, 14.115], [-7.064, 4.276, 14.139], [-0.599, 9.071, 14.198], [-3.518, 6.97, 14.207], [2.0, 6.037, 14.281], [-2.438, 5.196, 15.354], [-5.554, 2.891, 15.356], [0.091, 2.082, 15.374], [-4.899, 8.382, 15.477], [0.815, 7.675, 15.462], [0.376, 4.831, 16.674], [-2.033, 8.023, 16.685], [3.583, 7.219, 16.669], [-2.831, 2.409, 16.622], [-5.237, 5.611, 16.657], [-2.424, 5.206, 17.778], [-4.832, 8.434, 17.864], [0.761, 7.623, 17.858], [-1.661, 10.816, 17.789], [-0.055, 1.993, 17.773], [-1.215, 3.607, 19.071], [-3.625, 6.798, 19.081], [1.984, 6.024, 19.137], [-0.424, 9.257, 19.114], [-6.861, 4.428, 19.054], [1.601, 3.199, 20.329], [-0.811, 6.431, 20.307], [-3.242, 9.624, 20.311], [2.35, 8.842, 20.312], [-4.043, 4.025, 20.294]]}}], "notes_on_the_results": {"notes": ["at electron barriers under 0.18 eV the Fermi level is inside r²SCAN's own conduction band, whose electrons may hold the barrier up", "in 1 of its 2 cells the two crystals have mixed, so the interface isn't abrupt: the barrier there is that of the mixed layer found, and not of the contact's own crystal and face, and the interface energy includes the heat of that reaction, as far as this thin cell and short search let it go", "the search could add or remove atoms at the chemical potentials given, as if from a reservoir, and the interface energy includes what that gained; had the two crystals been their only source, with pure elements left over or the alloy's proportions shifted, the same cells would give 1.03 J/m², or less if those elements reacted in turn", "along (001) this ordered alloy is a stack of pure planes, and the search tried only three of each face's four endings, so which parent compound's layer meets the contact, and a surplus of up to a plane, may come from that limit or from only a slight preference"]}, "run_times": ["structure search with the learned potential PET-MAD, 2 runs (109 to 136 atoms): 367 to 687 s each on 16 vCPUs (AMD EPYC, Intel Xeon).", "r²SCAN relaxation of a contact's cell in our DFT code, 2 runs (109 to 136 atoms): 169 to 198 s each on 16 vCPUs (Intel Xeon).", "r²SCAN single point of a contact's cell in our DFT code (109 atoms): 215 s on 16 vCPUs (Intel Xeon).", "r²SCAN single point of the bulk semiconductor in our DFT code (4 atoms): 3 s on 16 vCPUs (AMD EPYC).", "r²SCAN single points of the bulk references in our DFT code, 4 runs (2 to 4 atoms): 6 to 17 s each on 8 vCPUs (AMD EPYC, Intel Xeon).", "r²SCAN single points of the bulk references in our DFT code, 2 runs (1 to 2 atoms): 5 s each on 16 vCPUs (AMD EPYC).", "r²SCAN single point of a contact's cell in our DFT code (136 atoms): 229 s on 32 vCPUs (Intel Xeon)."]}